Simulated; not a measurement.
{"formula": "Y3Au2Zn2Si4", "space_group": "Immm", "property": "orbital make-up of the electronic states", "method": {"name": "r²SCAN, with Löwdin's projections of the states", "program": "our DFT code", "known_error": "In our tests on 61 crystals, our DFT code and VASP agreed within 0.05 eV on a centre and 1 point on a share nine times in ten, but another choice of orbitals often changes a share by 10 to 60% of itself, and typically moves a centre by 0.1 eV, or by 0.3 for an early metal's d and 0.7 for a metal's p."}, "notes": ["Our DFT code projects the states on free atoms' orbitals, made orthogonal by Löwdin's method, and our own script averages over energy, so counts and shares are approximate.", "A shell's centre is the mean energy of the middle 80% of its filled states, over all its element's atoms, and its marks are the means around their 10% and 90% points. Its count includes its share of the bonds, so a formally empty shell has one too.", "In our tests against measurement (in arXiv:1505.05245 and arXiv:2007.11150), r²SCAN put the d states of Zn and Cd 1.6 to 3.2 eV too high.", "Energies are from the Fermi level, and states are counted down to −12 eV, or −17 for Y 4d, Zn 3d and Si 3p. A shell may have gaps between its marks, so its centre is a mean and needn't be a level. Weight in a distant band can pull a mark far out, and the centre too.", "Densities of states are of both spins, and are converged to about 5%, except beside narrow peaks and in dips. Those at the Fermi level are averaged over about 0.1 eV, so beside a steep edge they take in its tail.", "The rest of the states lies in shells that aren't named, such as most elements' outer s, or in no orbital, as between the atoms. Most metals' empty p shells aren't projected on, so their neighbours' counts and shares take in part of that weight.", "The d shell of Y is wide enough to take in part of the neighbours' states, so its weight in the filled states and at the Fermi level can be too high.", "These states are calculated without spin–orbit coupling, which would split Au 5d."], "structure": {"cell": {"a": 4.046, "b": 4.178, "c": 24.838}, "sites": [["Y", "2a", 0, 0, 0], ["Y", "4j", 0.5, 0, 0.3539], ["Au", "4j", 0.5, 0, 0.0951], ["Zn", "4i", 0, 0, 0.2509], ["Si", "4i", 0, 0, 0.4531], ["Si", "4j", 0.5, 0, 0.1918]], "relaxed_in": "r²SCAN", "starting_structure": "a calculated one from the Open Quantum Materials Database"}, "values": {"filled_shells": {"Y 4d": {"electrons_per_atom": 2.2, "centre_eV": -2.86, "lower_mark_eV": -7.9, "upper_mark_eV": -0.4}, "Au 5d": {"electrons_per_atom": 9.5, "centre_eV": -5.98, "lower_mark_eV": -7.2, "upper_mark_eV": -4.3}, "Zn 3d": {"electrons_per_atom": 9.9, "centre_eV": -8.2, "lower_mark_eV": -8.6, "upper_mark_eV": -7.8}, "Si 3p": {"electrons_per_atom": 3.4, "centre_eV": -3.61, "lower_mark_eV": -7.3, "upper_mark_eV": -1.1}}, "states_at_the_fermi_level_per_eV_per_atom": 0.38, "mean_states_per_eV_per_atom_in_ranges_from_the_fermi_level": {"−1.5 to 0 eV": 0.36, "−0.3 to 0 eV": 0.31, "0 to 0.3 eV": 0.41, "0 to 1.5 eV": 0.33}, "shares_at_the_fermi_level_percent": {"Y 4d": 57, "Si 3p": 20, "Au 5d": 5, "Zn 3d": 1, "the rest": 18}, "states_at_the_fermi_level_per_eV_per_atom_of_its_element": {"Y 4d": 0.79, "Au 5d": 0.1, "Zn 3d": 0.015, "Si 3p": 0.2}}, "ground_state": {"method": "r²SCAN", "program": "our DFT code", "energy_above_hull_meV_per_atom": 7, "magnetic_order": "none"}, "notes_on_the_results": {"notes": ["Within 1.5 eV of the Fermi level the density of states, per eV and atom and averaged over about 0.1 eV, is highest (0.62) at +1.35 eV. Within 1.5 eV of the Fermi level it is lowest (0.12) at +0.95 eV."]}, "run_times": {"this_property": ["Our DFT code, r²SCAN single point with density of states (11 atoms, 9×9×9 k-mesh, 17×17×17 k-mesh for the density of states): 57 s on 16 vCPUs (AMD EPYC)."]}}